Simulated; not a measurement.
{"formula": "AlBr2Cl", "space_group": "Amm2", "property": "orbital make-up of the electronic states", "method": {"name": "r²SCAN+rVV10, with Löwdin's projections of the states", "program": "our DFT code", "known_error": "In our tests on 61 crystals, our DFT code and VASP agreed within 0.05 eV on a centre and 1 point on a share nine times in ten, but another choice of orbitals often changes a share by 10 to 60% of itself, and typically moves a centre by 0.1 eV, or by 0.3 for an early metal's d and 0.7 for a metal's p."}, "notes": ["Our DFT code projects the states on free atoms' orbitals, made orthogonal by Löwdin's method, and our own script averages over energy, so counts and shares are approximate.", "A shell's centre is the mean energy of the middle 80% of its filled states, over all its element's atoms, and its marks are the means around their 10% and 90% points. Its count includes its share of the bonds, so a formally empty shell has one too.", "Energies are from the valence-band top, and states are counted down to −17 eV. A shell may have gaps between its marks, so its centre is a mean and needn't be a level. Weight in a distant band can pull a mark far out, and the centre too.", "The shares of the highest filled and the lowest empty state are means over any states that are degenerate with them. Those within 0.3 eV can differ, since a flatter band nearby can outweigh that state.", "These states are calculated without spin–orbit coupling, which would split Br 4p.", "The remaining notes are on the crystal's structure and ground state.", "The gap of a halide in r²SCAN+rVV10 is typically 25 to 35% too narrow, by our tests."], "caution": "Some of these results are doubtful; see the notes after them.", "values": {"filled_shells": {"Al 3p": {"electrons_per_atom": 1.6, "centre_eV": null, "lower_mark_eV": null, "upper_mark_eV": -2.5}, "Br 4p": {"electrons_per_atom": 5.3, "centre_eV": -1.84, "lower_mark_eV": -4.3, "upper_mark_eV": -0.5}, "Cl 3p": {"electrons_per_atom": 5.4, "centre_eV": -2.71, "lower_mark_eV": -5.0, "upper_mark_eV": -1.2}}, "shares_within_0.3_eV_of_the_valence_band_top_percent": {"Br 4p": 93, "Cl 3p": 7}, "shares_within_0.3_eV_of_the_conduction_band_bottom_percent": {"Br 4p": 22, "Cl 3p": 9, "Al 3p": 1, "the rest": 68}, "shares_of_the_highest_filled_state_percent": {"Br 4p": 90, "Cl 3p": 10}, "shares_of_the_lowest_empty_state_percent": {"Br 4p": 22, "Cl 3p": 10, "the rest": 68}}, "structure": {"cell": {"a": 6.034, "b": 11.056, "c": 6.447}, "sites": [["Al", "4c", 0.2536, 0, 0], ["Br", "2a", 0, 0, 0.3063], ["Br", "2b", 0.5, 0, 0.6891], ["Br", "4d", 0, 0.1551, 0.852], ["Cl", "4e", 0.5, 0.1417, 0.1369]], "relaxed_in": "r²SCAN+rVV10", "starting_structure": "a calculated one from the Open Quantum Materials Database"}, "ground_state": {"method": "r²SCAN+rVV10", "program": "our DFT code", "energy_above_hull_meV_per_atom": 56, "magnetic_order": "none"}, "notes_on_the_results": {"notes": ["Part of Al 3p lies far down, among the s bands, which pull its lower mark down to −15.0 eV, and can pull its centre too, which comes out at −7.92 eV, so neither is given as a value.", "The rest of the states lies in shells that aren't named, such as most elements' outer s, or in no orbital, as between the atoms. At the conduction-band bottom it is so large that the named shells are a poor description."]}, "run_times": {"this_property": ["Our DFT code, r²SCAN+rVV10 single point with density of states (8 atoms, 100 k-points, 900-point k-mesh for the density of states): 17 s on 16 vCPUs (Intel Xeon)."]}}